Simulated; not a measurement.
{"formula": "MgGa5", "space_group": "Cm", "property": "Bader charges", "method": {"name": "r²SCAN, with Bader's analysis of the density", "program": "our DFT code", "known_error": "In our tests on over 100 crystals, our DFT code's and VASP's mean charges of an element differed by 0.01 e in the median, and by about 0.3 e at most, in perchlorates, where our DFT code's match a calculation with all the electrons."}, "notes": ["Sites are numbered by element in the order of the structure's list, and are given only where an element's atoms differ by 0.05 e or more.", "A Bader charge is not an oxidation state: in a salt it's usually smaller, and in an alloy it also counts how the atoms share the space.", "Our own script averages the atoms' charges, and gives any maximum of the density on a bond between two like atoms of a non-metal or metalloid to those atoms.", "Electrons between the atoms, as in an electride, count as an atom's unless the density has a maximum there."], "caution": "The crystal's structure or ground state is in some doubt; see the notes after the results.", "structure": {"cell": {"a": 10.408, "b": 3.017, "c": 7.644, "beta": 114.84}, "sites": [["Mg", "2a", 0, 0, 0], ["Ga", "2a", 0.007, 0, 0.6038], ["Ga", "2a", 0.2899, 0, 0.6731], ["Ga", "2a", 0.3992, 0, 0.2632], ["Ga", "2a", 0.6891, 0, 0.3393], ["Ga", "2a", 0.712, 0, 0.9409]], "relaxed_in": "r²SCAN", "starting_structure": "a calculated one from the Alexandria database"}, "values": {"mean_charges_e": {"Mg": 1.53, "Ga": -0.31}, "charges_of_unlike_sites_e": {"Ga1": -0.06, "Ga2": -0.34, "Ga3": -0.25, "Ga4": -0.31, "Ga5": -0.57}, "mean_basin_volumes_Å3": {"Mg": 6.6, "Ga": 20.5}}, "ground_state": {"method": "r²SCAN", "program": "our DFT code", "energy_above_hull_meV_per_atom": 129, "magnetic_order": "none"}, "notes_on_the_results": {"notes": ["The remaining notes are on the crystal's structure and ground state.", "Another structure of this formula, one from the Materials Project in space group C2/m, lies 22 meV per atom below the crystal."]}, "run_times": {"this_property": ["Our DFT code, r²SCAN single point with Bader charges (6 atoms, 800 k-points): 45 s on 4 vCPUs (Intel Xeon)."]}}